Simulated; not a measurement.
{"formula": "Tl9CeTe6", "space_group": "I4/m", "property": "a calculation that gave no result", "of": {"calculation": "harmonic phonons", "settings": {"functional": "r2SCAN", "listed": true}}, "method": {"name": "harmonic phonons, for the crystal as relaxed in r²SCAN+rVV10", "program": "dft"}, "notes": ["The remaining notes are on the crystal's structure and ground state.", "r²SCAN leaves the 4f electron of trivalent Ce at the Fermi level, which can make an insulator a metal. A partly filled 4f shell has several states in r²SCAN, and a calculation can end in one that is up to 0.1 eV per atom above the lowest.", "Beside the open 4f shell of trivalent Ce, Eu or Yb, the gap in r²SCAN+rVV10 usually opens at the 4f levels, and was 4 to 8 times too narrow in our tests on five oxides.", "With spin–orbit coupling a gap in r²SCAN+rVV10 is usually too narrow, so it needn't be nearer the real one than the gap without.", "r²SCAN+rVV10 can choose the wrong magnetic order, or give one to a crystal that really has none."], "caution": "The crystal's structure or ground state is in some doubt; see the notes after the results.", "structure": {"cell": {"a": 8.924, "c": 13.222}, "sites": [["Tl", "2a", 0, 0, 0], ["Tl", "16i", 0.1367, 0.3428, 0.16], ["Ce", "2b", 0, 0, 0.5], ["Te", "4e", 0, 0, 0.2596], ["Te", "8h", 0.1711, 0.6531, 0]], "relaxed_in": "r²SCAN+rVV10", "starting_structure": "a calculated one from the Materials Project"}, "ground_state": {"method": "r²SCAN+rVV10", "program": "dft", "energy_above_hull_meV_per_atom": 0, "magnetic_order": "ferromagnetic", "kind_of_order_is_decided_in_this_method": false}, "notes_on_the_results": {"notes": ["It was stopped before it finished.", "The remaining notes are on the crystal's structure and ground state.", "The magnetic order is undecided, since the lowest states are too close to rank with confidence. The spins lie 8.9 Å or more apart and hardly couple, so they would be paramagnetic at all but the lowest temperatures."]}, "run_times": {"this_calculation": ["r²SCAN+rVV10 single point, 16 runs (spin-polarised): from 18 min (16 atoms, 128 k-points) to 71 min (32 atoms, 64 k-points) on 32 vCPUs, summing to 11 h.", "r²SCAN+rVV10 single point, 42 runs (spin-polarised): from 11 min (16 atoms, 128 k-points) to 86 min (32 atoms, 64 k-points) on 16 vCPUs (AMD EPYC), summing to 36 h.", "r²SCAN+rVV10 single point, with its SCF unconverged, 25 runs (spin-polarised): from 31 min (16 atoms, 128 k-points) to 1.9 h (32 atoms, 64 k-points) on 16 vCPUs (AMD EPYC), summing to 35 h.", "PBEsol+U single point, 4 runs (16 atoms, 16 k-points, spin-polarised): from 46 s (light settings) to 3.8 min on 4 vCPUs (AMD EPYC), summing to 9.7 min.", "PBEsol+U single point (16 atoms, 128 k-points, spin-polarised): 36 s on 16 vCPUs (AMD EPYC).", "PBEsol+U search for the lowest filling of the orbitals, 2 runs (16 atoms, 2×2×2 k-mesh, spin-polarised, light settings): 31 s to 9.5 min each on 4 vCPUs (AMD EPYC).", "PBEsol+U relaxation, 2 runs (16 atoms, spin-polarised): 1.8 min (4×4×4 k-mesh, 7 steps) and 2.6 min (75 k-points, 2 steps) on 16 vCPUs (AMD EPYC).", "PBEsol+U relaxation, with its SCF unconverged (16 atoms, 75 k-points, spin-polarised): 81 s on 16 vCPUs (AMD EPYC).", "PBEsol+U single point with band energies, 3 runs (16 atoms, 75 k-points, spin-polarised): from 29 s (bands at 13 k-points) to 3.4 min (bands at 42 k-points) on 16 vCPUs (AMD EPYC), summing to 4.5 min.", "PBEsol+U single point with band energies (16 atoms, 75 k-points, bands at 5 k-points, spin-polarised): 75 s on 4 vCPUs (AMD EPYC).", "PBEsol+U DFPT permittivity and Born charges with their ground state (16 atoms, 75 k-points, 144-point k-mesh for the field's response in a reduced basis, spin-polarised): 9.9 min on 32 vCPUs (AMD EPYC).", "PBEsol+U DFPT permittivity and Born charges with their ground state, with its SCF unconverged (16 atoms, 300 k-points, spin-polarised): 8.2 min on 32 vCPUs (Intel Xeon).", "Together these used 1500 vCPU-hours."]}}